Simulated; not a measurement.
{"formula": "Li3Cu4Ga2", "space_group": "P-3m1", "property": "orbital make-up of the electronic states", "method": {"name": "r²SCAN, with Löwdin's projections of the states", "program": "our DFT code", "known_error": "In our tests on 61 crystals, our DFT code and VASP agreed within 0.05 eV on a centre and 1 point on a share nine times in ten, but another choice of orbitals often changes a share by 10 to 60% of itself, and typically moves a centre by 0.1 eV, or by 0.3 for an early metal's d and 0.7 for a metal's p."}, "notes": ["Our DFT code projects the states on free atoms' orbitals, made orthogonal by Löwdin's method, and our own script averages over energy, so counts and shares are approximate.", "A shell's centre is the mean energy of the middle 80% of its filled states, over all its element's atoms, and its marks are the means around their 10% and 90% points. Its count includes its share of the bonds, so a formally empty shell has one too.", "Energies are from the Fermi level, and states are counted down to −12 eV, or −17 for Ga 4s and Ga 4p. A shell may have gaps between its marks, so its centre is a mean and needn't be a level. Weight in a distant band can pull a mark far out, and the centre too.", "Densities of states are of both spins, and are converged to about 5%, except beside narrow peaks and in dips. Those at the Fermi level are averaged over about 0.1 eV, so beside a steep edge they take in its tail.", "The rest of the states lies in shells that aren't named, such as most elements' outer s, or in no orbital, as between the atoms. Most metals' empty p shells aren't projected on, so their neighbours' counts and shares take in part of that weight."], "values": {"filled_shells": {"Cu 3d": {"electrons_per_atom": 9.8, "centre_eV": -3.16, "lower_mark_eV": -4.0, "upper_mark_eV": -2.3}, "Ga 4s": {"electrons_per_atom": 1.4, "centre_eV": -6.72, "lower_mark_eV": -8.8, "upper_mark_eV": -1.5}, "Ga 4p": {"electrons_per_atom": 3.0, "centre_eV": -2.95, "lower_mark_eV": -5.5, "upper_mark_eV": -0.5}}, "states_at_the_fermi_level_per_eV_per_atom": 0.28, "mean_states_per_eV_per_atom_in_ranges_from_the_fermi_level": {"−1.5 to 0 eV": 0.33, "−0.3 to 0 eV": 0.28, "0 to 0.3 eV": 0.28, "0 to 1.5 eV": 0.23}, "shares_at_the_fermi_level_percent": {"Ga 4p": 48, "Cu 3d": 17, "Ga 4s": 6, "the rest": 29}, "states_at_the_fermi_level_per_eV_per_atom_of_its_element": {"Cu 3d": 0.11, "Ga 4s": 0.071, "Ga 4p": 0.61}}, "structure": {"cell": {"a": 4.119, "c": 7.686}, "sites": [["Li", "1a", 0, 0, 0], ["Li", "2d", "1/3", "2/3", 0.4397], ["Cu", "2c", 0, 0, 0.3296], ["Cu", "2d", "1/3", "2/3", 0.1123], ["Ga", "2d", "1/3", "2/3", 0.7845]], "relaxed_in": "r²SCAN", "starting_structure": "a calculated one from the Alexandria database"}, "ground_state": {"method": "r²SCAN", "program": "our DFT code", "energy_above_hull_meV_per_atom": 24, "magnetic_order": "none"}, "notes_on_the_results": {"notes": ["Within 1.5 eV of the Fermi level the density of states, per eV and atom and averaged over about 0.1 eV, is highest (0.42) at −1.35 eV. Within 1.5 eV of the Fermi level it is lowest (0.17) at the upper end of that range."]}, "run_times": {"this_property": ["Our DFT code, r²SCAN single point with density of states (9 atoms, 500 k-points, 2,916-point k-mesh for the density of states): 13 s on 16 vCPUs (Intel Xeon)."]}}